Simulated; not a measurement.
{"material": "amorphous Sb₄₀P₉Se₅₁", "nominal_atomic_percent": {"P": 9.0, "Sb": 40.0, "Se": 51.0}, "how_its_cells_were_made": "A learned potential (a NEP) cooled 6 melts of about 100 atoms (starting temperature 1200 K) at 0.7 K/ps, under 0.3 GPa, and another, PET-MAD, annealed them. VASP, in r²SCAN+rVV10 without spin, then relaxed each glass's atoms and volume at 0 K. The melts were cooled under a load, which was chosen to bring six trial glasses near their measured densities. So fast a quench leaves more disorder than a real glass has, and the composition may really crystallise or unmix.", "cells": 6, "density": {"method": "The volume that VASP's r²SCAN+rVV10 gave after the learned potential's quench.", "known_error": "It was about 4% under the measured density in 32 chalcogenide glasses and films.", "g_per_cm3": 5.09}, "thermal_conductivity": {"method": "Calculated by the harmonic theory of Allen and Feldman, in r²SCAN+rVV10 without spin, by our plane-wave PAW DFT code. That relaxed each cell's atoms again at its volume, to 0.003 eV/Å, and found its force constants by perturbation theory, at 300 eV and Γ. They were interpolated to 4×4×4 wavevectors, with the long-ranged forces of the Born charges. A mode's diffusivity sums its couplings to the others by the heat flux, and we gave that sum's delta function a Gaussian's standard deviation of 0.33 to 0.36 meV, which is four spacings of the lower half of the modes. The modes have Bose–Einstein statistics, and the structure is frozen at every temperature. Anharmonicity, the long free paths of sound waves, any electrons' heat and a film's interfaces are left out.", "known_error": "It usually reads low, and it failed its check on changes. For about 35 chalcogenide glasses and films at room temperature, it gave a median of about 0.75 of the measured value, and 0.6 to 1.15 for eight in ten. Most bulk selenides read about 0.7, as did Ge₂Sb₂Te₅, the best-measured film, while one laboratory's films and two Te-rich glasses mostly read high. It followed the changes among bulk Ge–Ga–Se glasses, but among like tellurides it did worse than assuming none. Other temperatures are unchecked, and many such glasses soften or crystallise below 600 K.", "numerical_tests": "In tests on about ten chalcogenide cells, another k-point moved the value at 300 K by up to 4%, and the recommended 500 eV by about 1% at most. Leaving out the Born charges' forces lowered it by 2 to 6%. VASP's force constants, with our own sum, gave 7% more in one cell. Twice the atoms moved GeSe₂'s by −1 ± 3%.", "cautions": ["Some of these results are doubtful; see the notes after them."], "at_300_k_w_per_m_k": 0.175, "its_standard_error_over_the_cells": 0.006, "by_cell_at_300_k_w_per_m_k": {"1": 0.156, "2": 0.167, "3": 0.197, "4": 0.173, "5": 0.176, "6": 0.181}, "thermal_diffusivity_at_300_k_mm2_per_s": 0.132, "by_temperature_w_per_m_k": {"100 K": 0.157, "150 K": 0.167, "200 K": 0.172, "250 K": 0.174, "300 K": 0.175, "400 K": 0.176, "500 K": 0.177, "600 K": 0.177}, "notes_on_the_results": {"cautions": ["In cells 3 and 5, some interpolated modes away from Γ are imaginary, and are left out."]}}, "minimum_thermal_conductivity": {"method": "Cahill and Pohl's formula, for comparison, with the speeds of sound from Voigt's averages of VASP's r²SCAN+rVV10 elastic constants. For those a learned potential proposed how the ions follow a strain.", "known_error": "It reads high. For about 35 chalcogenides, the value at 300 K was a median 1.3 times the measured one, and 1.1 to 2.1 for eight in ten. Such cells' Young's moduli average about 14% under the measured ones, so the speeds are probably a little low.", "longitudinal_and_transverse_speeds_km_per_s": [2.33, 1.25], "at_300_k_w_per_m_k": 0.28, "at_high_temperature_w_per_m_k": 0.28}, "thermodynamics": {"method": "Our harmonic sums over the same r²SCAN+rVV10 modes of our DFT code, at constant volume.", "known_error": "They weren't checked against measurements. They leave out anharmonicity, expansion, the glass transition and the configurational entropy.", "heat_capacity_j_per_g_k": {"100 K": 0.201, "150 K": 0.233, "200 K": 0.247, "250 K": 0.255, "300 K": 0.26, "400 K": 0.265, "500 K": 0.267, "600 K": 0.269}, "vibrational_entropy_at_300_k_j_per_k_and_mole_of_atoms": 43.7, "zero_point_energy_mev_per_atom": 24.0}, "vibrations": {"method": "Our sums over the same harmonic r²SCAN+rVV10 modes and Allen–Feldman diffusivities of our DFT code, with the cells pooled. A participation ratio is 1 where all atoms share a mode's energy equally.", "known_error": "They weren't checked against measurements. In four cells of various glasses, VASP's wavenumbers agreed within about 5 cm⁻¹ (root mean square). So small a cell describes the lowest band poorly, and overstates a localised mode's participation ratio.", "columns": ["per cent of the modes", "their mean diffusivity in mm²/s", "per cent of the conductivity at 300 K", "their mean participation ratio at Γ", "per cent of the infrared intensity at Γ, by the Born charges of every cell"], "by_wavenumber_per_cm": {"0 to 50": [18.1, 0.301, 43.1, 0.46, 5.6], "50 to 100": [29.2, 0.151, 34.5, 0.43, 18.5], "100 to 150": [14.7, 0.076, 8.6, 0.23, 23.6], "150 to 200": [18.3, 0.072, 9.8, 0.23, 36.2], "200 to 250": [13.1, 0.041, 3.9, 0.19, 10.0], "250 to 300": [1.8, 0.002, 0.0, 0.03, 2.2], "300 to 350": [1.6, 0.001, 0.0, 0.03, 1.4], "350 to 400": [1.4, 0.0, 0.0, 0.03, 1.1], "400 to 450": [1.3, 0.0, 0.0, 0.03, 0.8], "450 to 500": [0.4, 0.001, 0.0, 0.03, 0.6]}}, "dielectric_response": {"method": "Perturbation theory in r²SCAN+rVV10 by our DFT code, on one shifted k-point, with the ions' part from the harmonic modes at Γ. One soft mode can dominate that part in a cell, so these are medians over every cell.", "known_error": "These weren't checked against measurements, and defect levels in a quenched cell's gap can inflate them. In 99 chalcogenide cells the electronic constant was a median 6% above that of a method in VASP, and the static one 9%. In cells 2, 3, 4, 5 and 6, the program warned that the k-points may be too few for this response.", "electronic_dielectric_constant": 12.1, "static_dielectric_constant": 31.8, "mean_born_charges_e": {"P": -0.43, "Sb": 2.93, "Se": -2.2}}, "run_times": ["r²SCAN+rVV10 relaxation, perturbation theory with a field and Allen–Feldman sums in our DFT code, 6 runs (98 to 102 atoms): 967 to 1,434 s each on 16 vCPUs (AMD EPYC)."]}